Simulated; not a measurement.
{"formula": "SrGeTeO6", "space_group": "P312", "property": "lattice thermal conductivity", "of": {"temperature_K": 300}, "method": {"name": "the phonons' Boltzmann equation with three-phonon, four-phonon and isotope scattering, and wave-like tunnelling between branches, on forces from r²SCAN", "program": "The DFT code, phono3py 4.13 and FourPhonon 1.3, with our own scripts for the force constants", "known_error": "In our test of r²SCAN near 300 K on 44 crystals that are bonded in three dimensions, it lay typically 13% above single crystals' measured values and 50% above polycrystals', and one in ten was off by a factor of 2."}, "notes": ["The crystal is taken as perfectly ordered, and any mixing of its elements on one kind of site, as in a solid solution, would usually lower the conductivity, and greatly if their masses differ widely.", "The conductivity is a mean over directions, for the perfect lattice as it is at 0 K, whether or not that survives to this temperature.", "The force constants were fitted to the forces in 158 randomly displaced supercells, with Born charges found by perturbation theory with r²SCAN.", "The strongest bonds set the cubic forces' share, which says little of a loosely held atom.", "The carriers' medians are weighted by the heat that each mode carries, and that of the free path needn't be the product of the other two. These medians follow whichever modes still carry the heat, so more scattering can raise them.", "The carriers' speed along a direction is only its part that way, and the figures that name no direction are of the mean.", "Branches are counted from the lowest at each wavevector.", "The phonons' mesh has 1,089 wavevectors, and a listed mode's share of the heat is that of all its equivalent wavevectors together. The modes nearest Γ also stand for the longer waves that the mesh misses, so their shares, and those of the lowest frequencies, depend on the mesh.", "Tunnelling between branches is in the conductivity, and is left out of the shares of the heat and of the medians.", "The grains' walls are taken to scatter every phonon. The values by axis within one grain have the bulk crystal's tunnelling.", "Wavevectors q are in the reciprocal axes of the conventional cell.", "The values leave out spin–orbit coupling.", "The remaining notes are on the crystal's structure and ground state.", "The gap in r²SCAN is typically 20 to 30% too narrow, by our tests."], "values": {"conductivity_W_per_m_K": 10, "conductivity_by_axis_W_per_m_K": {"a": 12, "b": 12, "c": 5.7}, "isotopically_pure_conductivity_W_per_m_K": 10, "conductivity_in_100_nm_grains_W_per_m_K": 6.7, "conductivity_by_axis_within_one_100_nm_grain_W_per_m_K": {"a": 8.3, "b": 8.3, "c": 3.5}, "frequency_below_which_heat_is_carried_in_100_nm_grains_cm-1": {"50%": 91, "90%": 306}, "percent_of_heat_by_the_lowest_three_branches_in_100_nm_grains": 68, "lattice_thermal_diffusivity_mm2_per_s": 4.5, "isochoric_heat_capacity_MJ_per_m3_K": 2.23, "heat_carriers": {"median_free_path_nm": 35, "median_speed_km_per_s": 3.1, "median_lifetime_ps": 12, "percent_of_heat_capacity_that_carries_half_the_heat": 2.1}, "heat_carriers_along_the_best_direction": {"median_speed_km_per_s": 2.5, "median_lifetime_ps": 12, "percent_of_heat_capacity_that_carries_half_the_heat": 1.3}, "heat_carriers_along_the_worst_direction": {"median_speed_km_per_s": 1.9, "median_lifetime_ps": 14, "percent_of_heat_capacity_that_carries_half_the_heat": 0.7}, "frequency_below_which_heat_is_carried_cm-1": {"50%": 79, "90%": 238}, "percent_of_heat_by_frequency_cm-1": {"0 to 50": 26, "50 to 100": 43, "100 to 150": 13, "150 to 200": 5, "200 to 250": 3, "250 to 300": 2, "300 to 350": 4, "over 350": 3}, "percent_of_heat_by_branch": {"1": 21, "2": 26, "3": 31, "4": 3, "5": 2, "6": 1, "7 to 27": 16}, "modes_that_carry_the_most_heat": [{"branch": 3, "at": "q = (1/11, 0, 0)", "equivalent_wavevectors": 6, "frequency_cm-1": 48, "speed_km_per_s": 6.9, "lifetime_ps": 53, "percent_of_heat": 8.3}, {"branch": 2, "at": "q = (1/11, 0, 1/9)", "equivalent_wavevectors": 12, "frequency_cm-1": 32, "speed_km_per_s": 3.2, "lifetime_ps": 58, "percent_of_heat": 3.5}, {"branch": 3, "at": "q = (0, 0, 1/9)", "equivalent_wavevectors": 2, "frequency_cm-1": 33, "speed_km_per_s": 4.7, "lifetime_ps": 99, "percent_of_heat": 2.7}, {"branch": 3, "at": "q = (1/11, 0, 1/9)", "equivalent_wavevectors": 12, "frequency_cm-1": 56, "speed_km_per_s": 6.2, "lifetime_ps": 12, "percent_of_heat": 2.7}, {"branch": 1, "at": "q = (1/11, 0, 1/9)", "equivalent_wavevectors": 12, "frequency_cm-1": 31, "speed_km_per_s": 3.9, "lifetime_ps": 28, "percent_of_heat": 2.5}, {"branch": 3, "at": "q = (1/11, 1/11, 0)", "equivalent_wavevectors": 6, "frequency_cm-1": 82, "speed_km_per_s": 6.5, "lifetime_ps": 20, "percent_of_heat": 2.1}, {"branch": 3, "at": "q = (2/11, 0, 1/9)", "equivalent_wavevectors": 12, "frequency_cm-1": 96, "speed_km_per_s": 5.7, "lifetime_ps": 12, "percent_of_heat": 1.7}, {"branch": 2, "at": "q = (1/11, 0, 0)", "equivalent_wavevectors": 6, "frequency_cm-1": 27, "speed_km_per_s": 4.0, "lifetime_ps": 31, "percent_of_heat": 1.6}], "heat_capacity_weighted_anharmonic_linewidth_percent_of_frequency": 1.1, "cubic_forces_at_classical_thermal_displacements_percent_of_harmonic": 12, "four_phonon_percent_of_heat_carrying_phonons_scattering": 5, "tunnelling_percent_of_conductivity": 2}, "structure": {"cell": {"a": 5.079, "c": 5.442}, "sites": [["Sr", "1a", 0, 0, 0], ["Ge", "1d", "1/3", "2/3", 0.5], ["Te", "1f", "2/3", "1/3", 0.5], ["O", "6l", 0.004, 0.3823, 0.6977]], "relaxed_in": "r²SCAN", "starting_structure": "a measured one from the Crystallography Open Database"}, "ground_state": {"method": "r²SCAN", "program": "dft", "energy_above_hull_meV_per_atom": 0, "magnetic_order": "none"}, "notes_on_the_results": {"notes": ["The conductivity would be 6% higher without four-phonon scattering, and unchanged in the relaxation-time approximation.", "Our own correction for the longest sound waves, which phono3py's mesh samples poorly, gives 10% of the conductivity.", "Tunnelling isn't calculated again for the mean values without four-phonon scattering, with one isotope of each element and in grains, but is held at 0.20 W/(m K).", "By the fitted force constants, the lowest optical mode at Γ is 126 cm⁻¹, moving the atoms mostly perpendicular to c, with 77% of its kinetic energy on Sr; and the lowest mode of the waves that double the cell, at L, is 61 cm⁻¹, moving the atoms mostly perpendicular to c, with 49% of its kinetic energy on Sr, 22% on Te, 18% on O and 12% on Ge.", "A separate calculation of its harmonic spectrum, by frozen waves, found no imaginary mode at its own wavevectors."]}, "run_times": {"this_property": ["Drawing of randomly displaced supercells: 2 s on 4 vCPUs (AMD EPYC).", "r²SCAN single point, 160 runs: from 9 s (27 atoms, 9 k-points) to 41 s (45 atoms, 2×2×2 k-mesh) on 4 vCPUs (AMD EPYC), summing to 48 min.", "r²SCAN single point, 2 runs (45 atoms, 12 k-points): 11 s each on 16 vCPUs (AMD EPYC).", "r²SCAN DFPT permittivity and Born charges with their ground state (9 atoms, 81 k-points, further k-points of its own for the field's response): 16 s on 4 vCPUs (AMD EPYC).", "phono3py and FourPhonon, phonon Boltzmann transport with three-phonon scattering and randomly sampled four-phonon processes, after a fit of force constants to given forces (9 atoms, 1,089 three-phonon q-points): 4.2 min on 16 vCPUs (Intel Xeon).", "Together these used 4.5 vCPU-hours."]}}